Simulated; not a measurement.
{"formula": "Ba3NdRu2O9", "space_group": "P6_3/mmc", "property": "altermagnetism and spin splitting", "method": {"name": "r²SCAN", "program": "our DFT code", "known_error": "Its classing of a given order agreed with a second analysis for all 137 antiferromagnets in our tests, so it is as sure as the calculated order and structure."}, "notes": ["The class leaves out the moments of the 4f electrons that are held in the core, and so holds only while those have no order of their own.", "The remaining notes are on the crystal's structure and ground state.", "Nd is calculated as trivalent, with its 4f electrons held in the core, so their moment and levels are left out. Its PAW file is pslibrary's, regenerated with an added f projector that was set by agreement with VASP.", "r²SCAN can choose the wrong magnetic order, or give one to a crystal that really has none."], "caution": "The crystal's structure or ground state is in some doubt; see the notes after the results.", "structure": {"cell": {"a": 5.954, "c": 14.896}, "sites": [["Ba", "2b", 0, 0, 0.25], ["Ba", "4f", "1/3", "2/3", 0.1075], ["Nd", "2a", 0, 0, 0], ["Ru", "4f", "1/3", "2/3", 0.6642], ["O", "6h", 0.5106, 0.0212, 0.25], ["O", "12k", 0.1775, 0.355, 0.594]], "relaxed_in": "r²SCAN", "starting_structure": "a measured one from the Crystallography Open Database"}, "values": {"is_altermagnet_without_4f_moments": false, "largest_spin_moment_within_a_sphere_without_4f_moments_μB": 1.35, "best_other_order_less_best_altermagnet_meV_per_magnetic_atom": -96}, "ground_state": {"method": "r²SCAN", "program": "our DFT code", "energy_above_hull_meV_per_atom": 0, "magnetic_order_without_4f_moments": "antiferromagnetic"}, "notes_on_the_results": {"notes": ["In the calculated order, spins are parallel out to 2.56 Å, and opposed in 2/3 of the Ru–Ru pairs at 5.95 Å and in 2/3 at 5.98 Å. The real crystal's pattern can be another.", "It isn't an altermagnet, since a translation takes one spin's atoms to the other's, which makes the two spins' bands the same at every k-point. Of the orders that were searched, the best altermagnet lies 96 meV per Ru higher. That compares the best order of each sort on the structure and k-points of the search's rougher runs, and so leaves out what each gains by relaxing.", "The remaining notes are on the crystal's structure and ground state.", "Without a U, the gap in r²SCAN of a compound with moments on an open d shell can be several times too narrow.", "The ground state leaves out spin–orbit coupling, which is strong on Ru, and can change or remove the moments, and with them the order and any gap."]}}